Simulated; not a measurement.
{"series": "CH2CH* → CH2C* + H*, on the clean faces of conductors", "what_changes": "the face", "about": "These values are gathered from the members' own records, and the series may have further members that aren't given here. A pair of members is compared in the methods that have both. The methods disagree on it if two put it in opposite orders, each by more than any stated margin, and it's otherwise too close to tell if one is within that margin. Signs are counted likewise. A percentage is null where the mean size is within the margin. Agreement between methods doesn't show that they're right.", "quantities": [{"quantity": "the reaction's energy, in eV", "methods_and_checks": ["Plane-wave PAW DFT. rev-vdW-DF2 made the structures and vibrations, from starts that learned potentials proposed, and r²SCAN+rVV10, optB88-vdW and RPBE are single points on those structures. optB88-vdW is close kin to rev-vdW-DF2, so their agreement shows little, and RPBE has no dispersion, so it binds large fragments too weakly. A star marks what is adsorbed. Each fragment is alone in its cell on a clean face, where a film that grows is crowded and rough. Energies are electronic, with no zero-point energy unless they say so. Against 9 binding energies of H, O and small molecules on Ru, Rh and Ir, derived from measurements, the mean absolute error was 0.33 eV (29% of the mean size) in rev-vdW-DF2, 0.49 (43%) in r²SCAN+rVV10, 0.33 (29%) in optB88-vdW and 0.29 (25%) in RPBE. In rev-vdW-DF2, all of them were too strong. RPBE's error is mostly that of NH₃ and two alkanes, which it binds too weakly or not at all. In rev-vdW-DF2, 7 differences between them of over 0.2 eV (0.61 on average) were 25% off, and 100% had the right sign. So rev-vdW-DF2 missed our pass mark (0.2 eV and 25%, with differences under 50% off and 85% right in sign). Trends between faces are barely tested. No measured case had a halogen, a precursor or a large ligand, or was on Mo or a compound."], "members": [{"member": "Al₃Sc(111)", "rev-vdW-DF2": -0.1, "r²SCAN+rVV10": -0.09, "optB88-vdW": -0.17, "RPBE": -0.15}, {"member": "Al₃Ta(110)", "rev-vdW-DF2": 0.37, "r²SCAN+rVV10": 0.43, "optB88-vdW": 0.37, "RPBE": 0.64}, {"member": "Al₃Ti(110)", "rev-vdW-DF2": 0.01, "r²SCAN+rVV10": 0.07, "optB88-vdW": -0.02, "RPBE": 0.11}, {"member": "C49-TiSi₂(021)", "rev-vdW-DF2": 0.24, "r²SCAN+rVV10": 0.17, "optB88-vdW": 0.27, "RPBE": 0.27}, {"member": "C54-TiSi₂(111)", "rev-vdW-DF2": 0.31, "r²SCAN+rVV10": 0.4, "optB88-vdW": 0.3, "RPBE": 0.4}, {"member": "C54-TiSi₂(131)", "rev-vdW-DF2": 0.22, "r²SCAN+rVV10": 0.28, "optB88-vdW": 0.22, "RPBE": 0.25}, {"member": "Co(0001)", "rev-vdW-DF2": -0.31, "r²SCAN+rVV10": -0.21, "optB88-vdW": -0.3, "RPBE": -0.27}, {"member": "CoAl(110)", "rev-vdW-DF2": -0.51, "r²SCAN+rVV10": -0.62, "optB88-vdW": -0.47, "RPBE": -0.46}, {"member": "CoSi(100)", "rev-vdW-DF2": 0.77, "r²SCAN+rVV10": 0.78, "optB88-vdW": 0.82, "RPBE": 0.9}, {"member": "CoSi₂(110)", "rev-vdW-DF2": 0.72, "r²SCAN+rVV10": 0.72, "optB88-vdW": 0.64, "RPBE": 0.76}, {"member": "CoSi₂(111)", "rev-vdW-DF2": 0.71, "r²SCAN+rVV10": 0.79, "optB88-vdW": 0.66, "RPBE": 0.6}, {"member": "CsCl-type RuSi(110)", "rev-vdW-DF2": 0.04, "r²SCAN+rVV10": 0.1, "optB88-vdW": 0.03, "RPBE": 0.08}, {"member": "Cu(111)", "rev-vdW-DF2": 0.33, "r²SCAN+rVV10": 0.28, "optB88-vdW": 0.36, "RPBE": 0.33}, {"member": "D0₂₃-ZrAl₃(110)", "rev-vdW-DF2": 0.07, "r²SCAN+rVV10": 0.15, "optB88-vdW": 0.07, "RPBE": 0.33}, {"member": "HfN(100)", "rev-vdW-DF2": 0.68, "r²SCAN+rVV10": 0.43, "optB88-vdW": 0.59, "RPBE": 0.66}, {"member": "HfSi(210)", "rev-vdW-DF2": 0.22, "r²SCAN+rVV10": 0.26, "optB88-vdW": 0.21, "RPBE": 0.28}, {"member": "Ir(100)", "rev-vdW-DF2": -0.22, "r²SCAN+rVV10": -0.28, "optB88-vdW": -0.2, "RPBE": -0.25}, {"member": "Ir(111)", "rev-vdW-DF2": -0.45, "r²SCAN+rVV10": -0.6, "optB88-vdW": -0.39, "RPBE": -0.42}, {"member": "Ir(211)", "rev-vdW-DF2": -0.17, "r²SCAN+rVV10": -0.26, "optB88-vdW": -0.08, "RPBE": -0.07}, {"member": "IrAl(110)", "rev-vdW-DF2": 0.0, "r²SCAN+rVV10": 0.02, "optB88-vdW": -0.02, "RPBE": 0.02}, {"member": "IrSi(011)", "rev-vdW-DF2": 0.42, "r²SCAN+rVV10": 0.52, "optB88-vdW": 0.41, "RPBE": 0.43}, {"member": "MnP-type RhSi(011)", "rev-vdW-DF2": 0.53, "r²SCAN+rVV10": 0.47, "optB88-vdW": 0.64, "RPBE": 0.73}, {"member": "Mo(110)", "rev-vdW-DF2": -0.21, "r²SCAN+rVV10": -0.28, "optB88-vdW": -0.22, "RPBE": -0.21}, {"member": "Mo(111)", "rev-vdW-DF2": -0.47, "r²SCAN+rVV10": -0.49, "optB88-vdW": -0.42, "RPBE": -0.39}, {"member": "Mo(321)", "rev-vdW-DF2": -0.52, "r²SCAN+rVV10": -0.59, "optB88-vdW": -0.54, "RPBE": -0.56}, {"member": "Mo₃Si(110)", "rev-vdW-DF2": 0.28, "r²SCAN+rVV10": 0.33, "optB88-vdW": 0.35, "RPBE": 0.39}, {"member": "Mo₅Si₃(110)", "rev-vdW-DF2": -0.21, "r²SCAN+rVV10": -0.33, "optB88-vdW": -0.19, "RPBE": -0.23}, {"member": "NbSi₂(10-12)", "rev-vdW-DF2": -0.12, "r²SCAN+rVV10": 0.0, "optB88-vdW": -0.12, "RPBE": 0.11}, {"member": "Ni(111)", "rev-vdW-DF2": -0.34, "r²SCAN+rVV10": -0.26, "optB88-vdW": -0.33, "RPBE": -0.3}, {"member": "NiAl(100)", "rev-vdW-DF2": 0.22, "r²SCAN+rVV10": 0.21, "optB88-vdW": 0.2, "RPBE": 0.32}, {"member": "NiAl(110)", "rev-vdW-DF2": -0.03, "r²SCAN+rVV10": -0.11, "optB88-vdW": 0.03, "RPBE": -0.03}, {"member": "NiSi(010)", "rev-vdW-DF2": -0.07, "r²SCAN+rVV10": -0.11, "optB88-vdW": -0.11, "RPBE": -0.06}, {"member": "NiSi(111)", "rev-vdW-DF2": 0.42, "r²SCAN+rVV10": 0.36, "optB88-vdW": 0.43, "RPBE": 0.52}, {"member": "NiSi₂(111)", "rev-vdW-DF2": 0.57, "r²SCAN+rVV10": 0.62, "optB88-vdW": 0.59, "RPBE": 0.73}, {"member": "Ni₂Al₃(10-11)", "rev-vdW-DF2": -0.27, "r²SCAN+rVV10": -0.28, "optB88-vdW": -0.32, "RPBE": -0.33}, {"member": "Pt(111)", "rev-vdW-DF2": -0.24, "r²SCAN+rVV10": -0.42, "optB88-vdW": -0.13, "RPBE": -0.14}, {"member": "PtSi(011)", "note": "CH2C* moves an atom of the slab by 1.03 Å, so it doesn't simply lie on the face as that was cut.", "rev-vdW-DF2": 0.8, "r²SCAN+rVV10": 0.73, "optB88-vdW": 0.79, "RPBE": 0.75}, {"member": "Rh(100)", "rev-vdW-DF2": -0.35, "r²SCAN+rVV10": -0.42, "optB88-vdW": -0.32, "RPBE": -0.36}, {"member": "Rh(111)", "rev-vdW-DF2": -0.48, "r²SCAN+rVV10": -0.53, "optB88-vdW": -0.44, "RPBE": -0.45}, {"member": "Rh(211)", "rev-vdW-DF2": -0.41, "r²SCAN+rVV10": -0.56, "optB88-vdW": -0.27, "RPBE": -0.1}, {"member": "RhAl(110)", "rev-vdW-DF2": 0.13, "r²SCAN+rVV10": 0.15, "optB88-vdW": 0.12, "RPBE": 0.25}, {"member": "Ru(0001)", "rev-vdW-DF2": -0.52, "r²SCAN+rVV10": -0.57, "optB88-vdW": -0.5, "RPBE": -0.49}, {"member": "Ru(10-11)", "rev-vdW-DF2": -0.63, "r²SCAN+rVV10": -0.71, "optB88-vdW": -0.56, "RPBE": -0.53}, {"member": "Ru(10-15)", "rev-vdW-DF2": -0.65, "r²SCAN+rVV10": -0.69, "optB88-vdW": -0.68, "RPBE": -0.67}, {"member": "RuAl(100)", "rev-vdW-DF2": 0.71, "r²SCAN+rVV10": 0.78, "optB88-vdW": 0.76, "RPBE": 0.94}, {"member": "RuAl(110)", "rev-vdW-DF2": -0.37, "r²SCAN+rVV10": -0.51, "optB88-vdW": -0.31, "RPBE": -0.34}, {"member": "ScSi(010)", "rev-vdW-DF2": 0.12, "r²SCAN+rVV10": 0.11, "optB88-vdW": 0.12, "RPBE": 0.31}, {"member": "TaSi₂(10-12)", "rev-vdW-DF2": -0.13, "r²SCAN+rVV10": -0.03, "optB88-vdW": -0.13, "RPBE": 0.11}, {"member": "TiN(100)", "rev-vdW-DF2": 0.81, "r²SCAN+rVV10": 0.81, "optB88-vdW": 0.88, "RPBE": 1.15}, {"member": "TiSi(210)", "rev-vdW-DF2": 0.3, "r²SCAN+rVV10": 0.34, "optB88-vdW": 0.31, "RPBE": 0.37}, {"member": "Ti₅Si₃(0001)", "note": "CH2CH* has no spin in r²SCAN+rVV10, which would make the slab a stronger magnet. Its energy includes rev-vdW-DF2's change with spin less the clean slab's, of 0.00 eV. CH2CH* had the program's warning on its electronic state: unconfirmed state. CH2C* has no spin in r²SCAN+rVV10, which would make the slab a stronger magnet. Its energy includes rev-vdW-DF2's change with spin less the clean slab's, of -0.01 eV. CH2C* had the program's warning on its electronic state: changed order, unconfirmed state. CH2C* has an atom of C sunk below the slab's outer ones, and lies 0.22 eV in rev-vdW-DF2 under its lowest pose without that. Sites under a face weren't sought, so another face's or fragment's may have been missed. H* has no spin in r²SCAN+rVV10, which would make the slab a stronger magnet. Its energy includes rev-vdW-DF2's change with spin less the clean slab's, of -0.03 eV. H* had the program's warning on its electronic state: changed order, unconfirmed state.", "rev-vdW-DF2": -0.96, "r²SCAN+rVV10": -1.0, "optB88-vdW": -0.91, "RPBE": -0.43}, {"member": "W(110)", "rev-vdW-DF2": -0.2, "r²SCAN+rVV10": -0.31, "optB88-vdW": -0.19, "RPBE": -0.21}, {"member": "ZrSi₂(021)", "rev-vdW-DF2": 0.28, "r²SCAN+rVV10": 0.33, "optB88-vdW": 0.3, "RPBE": 0.43}, {"member": "hexagonal MoSi₂(10-11)", "rev-vdW-DF2": -0.01, "r²SCAN+rVV10": -0.03, "optB88-vdW": -0.02, "RPBE": 0.03}, {"member": "tetragonal MoSi₂(110)", "rev-vdW-DF2": -0.29, "r²SCAN+rVV10": -0.32, "optB88-vdW": -0.29, "RPBE": -0.19}, {"member": "tetragonal MoSi₂(112)", "note": "CH2C* moves distant atoms of the slab by up to 0.45 Å, so its energy may include a change of the face itself.", "rev-vdW-DF2": -0.24, "r²SCAN+rVV10": -0.3, "optB88-vdW": -0.18, "RPBE": 0.1}, {"member": "tetragonal WSi₂(112)", "note": "CH2C* moves distant atoms of the slab by up to 0.43 Å, so its energy may include a change of the face itself.", "rev-vdW-DF2": -0.16, "r²SCAN+rVV10": -0.21, "optB88-vdW": -0.14, "RPBE": -0.06}, {"member": "β-Mo₂N(001)", "rev-vdW-DF2": -0.58, "r²SCAN+rVV10": -0.56, "optB88-vdW": -0.52, "RPBE": -0.62}, {"member": "γ-TiAl(110)", "rev-vdW-DF2": -0.44, "r²SCAN+rVV10": -0.48, "optB88-vdW": -0.46, "RPBE": -0.35}, {"member": "δ-Ni₂Si(100)", "rev-vdW-DF2": 0.31, "r²SCAN+rVV10": 0.27, "optB88-vdW": 0.44, "RPBE": 0.41}, {"member": "ε-TaN(10-11)", "rev-vdW-DF2": -0.39, "r²SCAN+rVV10": -0.27, "optB88-vdW": -0.46, "RPBE": -0.59}, {"member": "η₂-CuAl(001)", "rev-vdW-DF2": 0.62, "r²SCAN+rVV10": 0.68, "optB88-vdW": 0.55, "RPBE": 0.5}, {"member": "θ-CuAl₂(001)", "rev-vdW-DF2": 0.88, "r²SCAN+rVV10": 0.95, "optB88-vdW": 0.83, "RPBE": 0.86}, {"member": "θ-CuAl₂(101)", "note": "CH2C* moves an atom of the slab by 0.76 Å, so it doesn't simply lie on the face as that was cut.", "rev-vdW-DF2": 0.53, "r²SCAN+rVV10": 0.58, "optB88-vdW": 0.5, "RPBE": 0.57}], "agreement": {"margin": 0.05, "all methods but RPBE": {"on_each_member's_sign": {"agree": 57, "disagree": 0, "too_close_to_tell": 7}, "on_each_pair's_order": {"agree": 1742, "disagree": 44, "too_close_to_tell": 230}}, "all methods": {"on_each_member's_sign": {"agree": 56, "disagree": 3, "too_close_to_tell": 5}, "on_each_pair's_order": {"agree": 1674, "disagree": 100, "too_close_to_tell": 242}}, "r²SCAN+rVV10 against rev-vdW-DF2": {"on_each_member's_sign": {"agree": 57, "disagree": 0, "too_close_to_tell": 7}, "on_each_pair's_order": {"agree": 1795, "disagree": 20, "too_close_to_tell": 201}, "mean_difference": -0.0137, "mean_absolute_difference_as_percent_of_the_mean_size": 17.8, "mean_absolute_difference_in_changes_between_members_as_percent_of_their_mean_size": 17.7}, "optB88-vdW against rev-vdW-DF2": {"on_each_member's_sign": {"agree": 59, "disagree": 0, "too_close_to_tell": 5}, "on_each_pair's_order": {"agree": 1828, "disagree": 5, "too_close_to_tell": 183}, "mean_difference": 0.0127, "mean_absolute_difference_as_percent_of_the_mean_size": 10.4, "mean_absolute_difference_in_changes_between_members_as_percent_of_their_mean_size": 10.9}, "RPBE against rev-vdW-DF2": {"on_each_member's_sign": {"agree": 56, "disagree": 3, "too_close_to_tell": 5}, "on_each_pair's_order": {"agree": 1764, "disagree": 53, "too_close_to_tell": 199}, "mean_difference": 0.0752, "mean_absolute_difference_as_percent_of_the_mean_size": 27.1, "mean_absolute_difference_in_changes_between_members_as_percent_of_their_mean_size": 25.5}}}, {"quantity": "the barrier, as the rise from the reactants to the highest of them, the top and the products, in eV", "methods_and_checks": ["Plane-wave PAW DFT. rev-vdW-DF2 made the structures and vibrations, from starts that learned potentials proposed, and r²SCAN+rVV10, optB88-vdW and RPBE are single points on those structures. optB88-vdW is close kin to rev-vdW-DF2, so their agreement shows little, and RPBE has no dispersion, so it binds large fragments too weakly. A star marks what is adsorbed. Each fragment is alone in its cell on a clean face, where a film that grows is crowded and rough. Energies are electronic, with no zero-point energy unless they say so. Against 15 barriers of small molecules on Ru, Rh, Ir and NiAl, derived from measurements (three are those of functionals that match molecular beams, one of them RPBE), the mean absolute error was 0.41 eV (46% of the mean size) in rev-vdW-DF2, 0.50 (55%) in r²SCAN+rVV10, 0.35 (39%) in optB88-vdW and 0.16 (18%) in RPBE. On average rev-vdW-DF2 put the 7 from the gas 0.56 eV (77%) too low, the 5 splittings on the surface 0.29 eV (31%) too low and the 3 recombinations 0.28 eV (22%) too high. In rev-vdW-DF2, 29 differences between them of over 0.2 eV (0.87 on average) were 58% off, and 86% had the right sign. So rev-vdW-DF2 missed our pass mark (0.2 eV and 25%, with differences under 50% off and 85% right in sign). RPBE met it. Trends between faces are barely tested. No measured case had a halogen, a precursor or a large ligand, or was on Mo or a silicide."], "members": [{"member": "Al₃Sc(111)", "rev-vdW-DF2": 1.03, "r²SCAN+rVV10": 1.1, "optB88-vdW": 1.03, "RPBE": 0.95}, {"member": "Al₃Ta(110)", "rev-vdW-DF2": 0.75, "r²SCAN+rVV10": 0.79, "optB88-vdW": 0.82, "RPBE": 1.0}, {"member": "Al₃Ti(110)", "rev-vdW-DF2": 0.45, "r²SCAN+rVV10": 0.5, "optB88-vdW": 0.44, "RPBE": 0.44}, {"member": "C49-TiSi₂(021)", "rev-vdW-DF2": 0.68, "r²SCAN+rVV10": 0.74, "optB88-vdW": 0.78, "RPBE": 0.85}, {"member": "C54-TiSi₂(111)", "rev-vdW-DF2": 1.13, "r²SCAN+rVV10": 1.33, "optB88-vdW": 1.21, "RPBE": 1.24}, {"member": "C54-TiSi₂(131)", "rev-vdW-DF2": 0.75, "r²SCAN+rVV10": 0.83, "optB88-vdW": 0.79, "RPBE": 0.79}, {"member": "Co(0001)", "rev-vdW-DF2": 0.23, "r²SCAN+rVV10": 0.42, "optB88-vdW": 0.26, "RPBE": 0.28}, {"member": "CoAl(110)", "rev-vdW-DF2": 0.37, "r²SCAN+rVV10": 0.38, "optB88-vdW": 0.39, "RPBE": 0.45}, {"member": "CoSi(100)", "rev-vdW-DF2": 1.19, "r²SCAN+rVV10": 1.2, "optB88-vdW": 1.27, "RPBE": 1.38}, {"member": "CoSi₂(110)", "rev-vdW-DF2": 1.28, "r²SCAN+rVV10": 1.31, "optB88-vdW": 1.31, "RPBE": 1.31}, {"member": "CoSi₂(111)", "rev-vdW-DF2": 1.2, "r²SCAN+rVV10": 1.29, "optB88-vdW": 1.17, "RPBE": 1.1}, {"member": "CsCl-type RuSi(110)", "rev-vdW-DF2": 0.25, "r²SCAN+rVV10": 0.3, "optB88-vdW": 0.28, "RPBE": 0.3}, {"member": "Cu(111)", "rev-vdW-DF2": 0.95, "r²SCAN+rVV10": 0.93, "optB88-vdW": 1.01, "RPBE": 1.01}, {"member": "D0₂₃-ZrAl₃(110)", "rev-vdW-DF2": 0.8, "r²SCAN+rVV10": 0.9, "optB88-vdW": 0.84, "RPBE": 1.01}, {"member": "HfN(100)", "rev-vdW-DF2": 1.21, "r²SCAN+rVV10": 1.2, "optB88-vdW": 1.3, "RPBE": 1.44}, {"member": "HfSi(210)", "rev-vdW-DF2": 0.84, "r²SCAN+rVV10": 0.93, "optB88-vdW": 0.86, "RPBE": 0.89}, {"member": "Ir(100)", "rev-vdW-DF2": 0.8, "r²SCAN+rVV10": 0.8, "optB88-vdW": 0.8, "RPBE": 0.75}, {"member": "Ir(111)", "rev-vdW-DF2": 0.17, "r²SCAN+rVV10": 0.04, "optB88-vdW": 0.26, "RPBE": 0.19}, {"member": "Ir(211)", "rev-vdW-DF2": 0.55, "r²SCAN+rVV10": 0.52, "optB88-vdW": 0.65, "RPBE": 0.7}, {"member": "IrAl(110)", "rev-vdW-DF2": 0.53, "r²SCAN+rVV10": 0.55, "optB88-vdW": 0.52, "RPBE": 0.67}, {"member": "IrSi(011)", "rev-vdW-DF2": 1.34, "r²SCAN+rVV10": 1.46, "optB88-vdW": 1.36, "RPBE": 1.47}, {"member": "MnP-type RhSi(011)", "rev-vdW-DF2": 1.25, "r²SCAN+rVV10": 1.34, "optB88-vdW": 1.38, "RPBE": 1.45}, {"member": "Mo(110)", "rev-vdW-DF2": 0.69, "r²SCAN+rVV10": 0.73, "optB88-vdW": 0.69, "RPBE": 0.69}, {"member": "Mo(111)", "rev-vdW-DF2": 0.3, "r²SCAN+rVV10": 0.33, "optB88-vdW": 0.42, "RPBE": 0.41}, {"member": "Mo(321)", "rev-vdW-DF2": 0.39, "r²SCAN+rVV10": 0.41, "optB88-vdW": 0.4, "RPBE": 0.4}, {"member": "Mo₃Si(110)", "rev-vdW-DF2": 0.64, "r²SCAN+rVV10": 0.74, "optB88-vdW": 0.69, "RPBE": 0.74}, {"member": "Mo₅Si₃(110)", "rev-vdW-DF2": 0.75, "r²SCAN+rVV10": 0.77, "optB88-vdW": 0.84, "RPBE": 0.87}, {"member": "NbSi₂(10-12)", "rev-vdW-DF2": 0.75, "r²SCAN+rVV10": 0.93, "optB88-vdW": 0.8, "RPBE": 0.95}, {"member": "Ni(111)", "rev-vdW-DF2": 0.31, "r²SCAN+rVV10": 0.35, "optB88-vdW": 0.33, "RPBE": 0.34}, {"member": "NiAl(100)", "rev-vdW-DF2": 1.43, "r²SCAN+rVV10": 1.47, "optB88-vdW": 1.47, "RPBE": 1.52}, {"member": "NiAl(110)", "rev-vdW-DF2": 0.5, "r²SCAN+rVV10": 0.5, "optB88-vdW": 0.55, "RPBE": 0.55}, {"member": "NiSi(010)", "rev-vdW-DF2": 0.98, "r²SCAN+rVV10": 1.04, "optB88-vdW": 1.05, "RPBE": 1.02}, {"member": "NiSi(111)", "rev-vdW-DF2": 2.0, "r²SCAN+rVV10": 2.12, "optB88-vdW": 2.06, "RPBE": 2.05}, {"member": "NiSi₂(111)", "rev-vdW-DF2": 1.48, "r²SCAN+rVV10": 1.56, "optB88-vdW": 1.56, "RPBE": 1.69}, {"member": "Ni₂Al₃(10-11)", "rev-vdW-DF2": 0.75, "r²SCAN+rVV10": 0.79, "optB88-vdW": 0.75, "RPBE": 0.72}, {"member": "Pt(111)", "rev-vdW-DF2": 0.48, "r²SCAN+rVV10": 0.36, "optB88-vdW": 0.6, "RPBE": 0.59}, {"member": "PtSi(011)", "note": "CH2C* moves an atom of the slab by 1.03 Å, so it doesn't simply lie on the face as that was cut.", "rev-vdW-DF2": 2.08, "r²SCAN+rVV10": 2.18, "optB88-vdW": 2.1, "RPBE": 2.05}, {"member": "Rh(100)", "rev-vdW-DF2": 0.43, "r²SCAN+rVV10": 0.42, "optB88-vdW": 0.48, "RPBE": 0.41}, {"member": "Rh(111)", "rev-vdW-DF2": 0.13, "r²SCAN+rVV10": 0.12, "optB88-vdW": 0.17, "RPBE": 0.15}, {"member": "Rh(211)", "rev-vdW-DF2": 0.3, "r²SCAN+rVV10": 0.19, "optB88-vdW": 0.48, "RPBE": 0.64}, {"member": "RhAl(110)", "rev-vdW-DF2": 0.51, "r²SCAN+rVV10": 0.53, "optB88-vdW": 0.5, "RPBE": 0.63}, {"member": "Ru(0001)", "rev-vdW-DF2": 0.1, "r²SCAN+rVV10": 0.09, "optB88-vdW": 0.12, "RPBE": 0.11}, {"member": "Ru(10-11)", "rev-vdW-DF2": 0.16, "r²SCAN+rVV10": 0.16, "optB88-vdW": 0.19, "RPBE": 0.17}, {"member": "Ru(10-15)", "rev-vdW-DF2": 0.31, "r²SCAN+rVV10": 0.34, "optB88-vdW": 0.22, "RPBE": 0.07}, {"member": "RuAl(100)", "rev-vdW-DF2": 0.97, "r²SCAN+rVV10": 1.02, "optB88-vdW": 1.07, "RPBE": 1.26}, {"member": "RuAl(110)", "rev-vdW-DF2": 0.37, "r²SCAN+rVV10": 0.35, "optB88-vdW": 0.44, "RPBE": 0.41}, {"member": "ScSi(010)", "rev-vdW-DF2": 0.88, "r²SCAN+rVV10": 0.95, "optB88-vdW": 0.93, "RPBE": 1.16}, {"member": "TaSi₂(10-12)", "rev-vdW-DF2": 0.77, "r²SCAN+rVV10": 0.98, "optB88-vdW": 0.8, "RPBE": 0.94}, {"member": "TiN(100)", "rev-vdW-DF2": 1.17, "r²SCAN+rVV10": 1.21, "optB88-vdW": 1.28, "RPBE": 1.61}, {"member": "TiSi(210)", "rev-vdW-DF2": 0.85, "r²SCAN+rVV10": 0.94, "optB88-vdW": 0.88, "RPBE": 0.89}, {"member": "Ti₅Si₃(0001)", "note": "CH2CH* has no spin in r²SCAN+rVV10, which would make the slab a stronger magnet. Its energy includes rev-vdW-DF2's change with spin less the clean slab's, of 0.00 eV. CH2CH* had the program's warning on its electronic state: unconfirmed state. CH2C* has no spin in r²SCAN+rVV10, which would make the slab a stronger magnet. Its energy includes rev-vdW-DF2's change with spin less the clean slab's, of -0.01 eV. CH2C* had the program's warning on its electronic state: changed order, unconfirmed state. CH2C* has an atom of C sunk below the slab's outer ones, and lies 0.22 eV in rev-vdW-DF2 under its lowest pose without that. Sites under a face weren't sought, so another face's or fragment's may have been missed. H* has no spin in r²SCAN+rVV10, which would make the slab a stronger magnet. Its energy includes rev-vdW-DF2's change with spin less the clean slab's, of -0.03 eV. H* had the program's warning on its electronic state: changed order, unconfirmed state. The top has no spin in r²SCAN+rVV10, which would make the slab a stronger magnet. Its energy includes rev-vdW-DF2's change with spin less the clean slab's, of -0.02 eV. The top had the program's warning on its electronic state: unconfirmed state.", "rev-vdW-DF2": 0.82, "r²SCAN+rVV10": 0.83, "optB88-vdW": 0.76, "RPBE": 0.66}, {"member": "W(110)", "rev-vdW-DF2": 0.7, "r²SCAN+rVV10": 0.78, "optB88-vdW": 0.66, "RPBE": 0.64}, {"member": "ZrSi₂(021)", "rev-vdW-DF2": 0.87, "r²SCAN+rVV10": 0.99, "optB88-vdW": 0.95, "RPBE": 1.03}, {"member": "hexagonal MoSi₂(10-11)", "rev-vdW-DF2": 1.12, "r²SCAN+rVV10": 1.19, "optB88-vdW": 1.19, "RPBE": 1.11}, {"member": "tetragonal MoSi₂(110)", "rev-vdW-DF2": 0.53, "r²SCAN+rVV10": 0.5, "optB88-vdW": 0.59, "RPBE": 0.71}, {"member": "tetragonal MoSi₂(112)", "note": "CH2C* moves distant atoms of the slab by up to 0.45 Å, so its energy may include a change of the face itself. The top moves distant atoms of the slab by up to 0.43 Å, so its energy may include a change of the face itself.", "rev-vdW-DF2": 1.01, "r²SCAN+rVV10": 1.08, "optB88-vdW": 1.14, "RPBE": 1.3}, {"member": "tetragonal WSi₂(112)", "note": "CH2C* moves distant atoms of the slab by up to 0.43 Å, so its energy may include a change of the face itself. ", "rev-vdW-DF2": 0.99, "r²SCAN+rVV10": 1.08, "optB88-vdW": 1.04, "RPBE": 1.04}, {"member": "β-Mo₂N(001)", "rev-vdW-DF2": 0.1, "r²SCAN+rVV10": 0.08, "optB88-vdW": 0.13, "RPBE": 0.0}, {"member": "γ-TiAl(110)", "rev-vdW-DF2": 0.31, "r²SCAN+rVV10": 0.32, "optB88-vdW": 0.33, "RPBE": 0.35}, {"member": "δ-Ni₂Si(100)", "rev-vdW-DF2": 0.9, "r²SCAN+rVV10": 0.88, "optB88-vdW": 1.01, "RPBE": 0.99}, {"member": "ε-TaN(10-11)", "rev-vdW-DF2": 0.96, "r²SCAN+rVV10": 1.13, "optB88-vdW": 0.89, "RPBE": 0.83}, {"member": "η₂-CuAl(001)", "rev-vdW-DF2": 1.45, "r²SCAN+rVV10": 1.36, "optB88-vdW": 1.52, "RPBE": 1.59}, {"member": "θ-CuAl₂(001)", "rev-vdW-DF2": 1.23, "r²SCAN+rVV10": 1.35, "optB88-vdW": 1.22, "RPBE": 1.26}, {"member": "θ-CuAl₂(101)", "note": "CH2C* moves an atom of the slab by 0.76 Å, so it doesn't simply lie on the face as that was cut. The top moves an atom of the slab by 0.79 Å, so it doesn't simply lie on the face as that was cut.", "rev-vdW-DF2": 1.57, "r²SCAN+rVV10": 1.73, "optB88-vdW": 1.62, "RPBE": 1.62}], "agreement": {"margin": 0.05, "all methods but RPBE": {"on_each_member's_sign": {"agree": 63, "disagree": 0, "too_close_to_tell": 1}, "on_each_pair's_order": {"agree": 1734, "disagree": 43, "too_close_to_tell": 239}}, "all methods": {"on_each_member's_sign": {"agree": 62, "disagree": 0, "too_close_to_tell": 2}, "on_each_pair's_order": {"agree": 1662, "disagree": 100, "too_close_to_tell": 254}}, "r²SCAN+rVV10 against rev-vdW-DF2": {"on_each_member's_sign": {"agree": 63, "disagree": 0, "too_close_to_tell": 1}, "on_each_pair's_order": {"agree": 1790, "disagree": 13, "too_close_to_tell": 213}, "mean_difference": 0.0461, "mean_absolute_difference_as_percent_of_the_mean_size": 8.3, "mean_absolute_difference_in_changes_between_members_as_percent_of_their_mean_size": 15.9}, "optB88-vdW against rev-vdW-DF2": {"on_each_member's_sign": {"agree": 64, "disagree": 0}, "on_each_pair's_order": {"agree": 1809, "disagree": 8, "too_close_to_tell": 199}, "mean_difference": 0.0447, "mean_absolute_difference_as_percent_of_the_mean_size": 6.9, "mean_absolute_difference_in_changes_between_members_as_percent_of_their_mean_size": 11.2}, "RPBE against rev-vdW-DF2": {"on_each_member's_sign": {"agree": 63, "disagree": 0, "too_close_to_tell": 1}, "on_each_pair's_order": {"agree": 1731, "disagree": 60, "too_close_to_tell": 225}, "mean_difference": 0.0789, "mean_absolute_difference_as_percent_of_the_mean_size": 14.0, "mean_absolute_difference_in_changes_between_members_as_percent_of_their_mean_size": 27.1}}}]}